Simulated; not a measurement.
{"material": "amorphous Mg₀.₇Sc₀.₃O₁.₁₅ on monolayer WSe₂", "family": "amorphous insulators on monolayer channels", "design": {"channel": "WSe2", "host": "Mg", "guest": "Sc", "share": 0.3, "nitrogen": 0}, "what": "one periodic stack of amorphous Mg₀.₇Sc₀.₃O₁.₁₅ and monolayer WSe₂, with two interfaces", "formula": "Mg47Sc20W12H8O81Se24", "method": "A stack is periodic, with one perfect trigonal prismatic sheet of 12 formula units between the two faces of a film of the insulator. The film was melted and quenched alone by the learned potential PET-MAD, with every mass set to 25 u, and four hydrogens on each face, which extra anions balance (two H₂O in an oxide). Restraints kept it within 21 Å, the anions apart, and each hydrogen on an anion near its face. That potential, with D3's dispersion, laid the sheet on the film and set the stack's height. Then r²SCAN+rVV10 relaxed its atoms for up to about eight steps at Γ, and r²SCAN at one other k-point lined up the sheet and the film's middle by the potentials at their atoms. The insulator's edges are medians over 6 cells of the glass alone, which PET-MAD quenched and r²SCAN relaxed. They are from PBE0 with 1/ε∞ of exact exchange, in one snapshot of PET-MAD's zero-point and 300 K vibrations. The sheet is cut from the 2H crystal, as r²SCAN+rVV10 relaxes that. Its edges are the free sheet's in HSE06, each moved as spin–orbit coupling moves r²SCAN's. The code is our DFT code, but for the crystal, the spin–orbit shifts and the glass's ε∞, which are VASP's.", "check_against_measurements": {"summary": "This method failed its check, against 20 barriers for holes by photoemission on MoS₂ and WS₂ of one or more layers. A change of insulator was 1.31 eV off (root mean square), where 0.5 was allowed and predicting no change gives 1.28. The values were 1.0 eV off, and the worst, one each of TiO₂ and ZnO, 2.5 eV. Three changes of channel on silica were 0.95 eV off, against 0.57. Six conduction edges by internal photoemission were from 0.4 eV too low to 1.4 eV too high. These figures are from before hydrogen was tethered to the anions in the melt. The channel's gap, which the barrier for electrons subtracts, is unchecked, as are the density, the permittivity and the bonds.", "properties": {}}, "caveats": ["The barriers rest on the dipoles of the film's faces, which the potential and the assumed amount of hydrogen set, and the standard errors leave that out. The potential feels no long-range field, and nothing keeps a film unpolarised. So a stack's barriers are for the film's middle, between faces whose own can differ by 2 eV. An insulator that is grown on a sheet may meet it quite differently, and its screening of the sheet's gap isn't included.", "A stack has a gap if r²SCAN gives it over 0.3 eV at its one k-point. The others are averaged in, and the mean is unsound if they are the majority.", "By our own rule, a cell is partly crystallised if its cations' strongest Bragg peak is over half a perfect crystal's. Glassy ones have 0.15 to 0.4 of it, and some lie between.", "The hybrid's gaps of these glasses can miss those of real films by about 2 eV either way. Silica's is 9.9 eV against a measured 8.9 (Afanas'ev and Stesmans, 2000).", "The quick quench leaves defects in some films, such as molecules of water, or silicon with under four anions."], "this_stack": {"electron_barrier_ev": 2.22, "hole_barrier_ev": 1.822, "r2scan_gap_at_one_k_point_ev": 1.848}, "mean_of_all_stacks": {"electron_barrier_ev": 2.326, "hole_barrier_ev": 1.719, "percent_with_a_gap": 100.0}, "partly_crystallised": false, "strongest_bragg_peak_of_the_cations": 0.256, "closest_pair_across_without_hydrogen": {"atoms": "Se–O", "angstrom": 2.98}, "hydrogens_on_no_anion": 0, "oxygens_with_two_or_more_hydrogens": 0, "quench_ps": 14.7, "structure_from_learned_potential": {"lattice_angstrom": [[11.424, 0.0, 0.0], [-5.712, 9.894, 0.0], [0.0, 0.0, 25.931]], "sites_fractional": [["W", 0.1784, 0.6735, 0.0673], ["Se", 0.8434, 0.3403, 0.0027], ["Se", 0.8452, 0.3408, 0.1313], ["W", 0.3445, 0.0075, 0.0675], ["Se", 0.0116, 0.6734, 0.0039], ["Se", 0.0118, 0.6733, 0.1317], ["W", 0.1781, 0.1739, 0.0667], ["Se", 0.8445, 0.84, 0.0037], ["Se", 0.8439, 0.8396, 0.1304], ["W", 0.3443, 0.506, 0.0669], ["Se", 0.0107, 0.1735, 0.0026], ["Se", 0.0122, 0.1771, 0.1299], ["W", 0.5109, 0.8394, 0.0678], ["Se", 0.179, 0.5078, 0.0024], ["Se", 0.1778, 0.5066, 0.1311], ["W", 0.5111, 0.3401, 0.0673], ["Se", 0.1777, 0.0063, 0.0029], ["Se", 0.1779, 0.008, 0.1314], ["W", 0.677, 0.6715, 0.0677], ["Se", 0.3451, 0.3402, 0.0026], ["Se", 0.3441, 0.34, 0.1312], ["W", 0.845, 0.0082, 0.0674], ["Se", 0.5125, 0.6733, 0.0039], ["Se", 0.5096, 0.6715, 0.1314], ["W", 0.6777, 0.1745, 0.0675], ["Se", 0.3453, 0.8406, 0.0036], ["Se", 0.3445, 0.8402, 0.1316], ["W", 0.8441, 0.5064, 0.0675], ["Se", 0.511, 0.1733, 0.0032], ["Se", 0.511, 0.174, 0.1316], ["W", 0.0125, 0.8405, 0.0676], ["Se", 0.6779, 0.5065, 0.0031], ["Se", 0.6774, 0.5058, 0.1321], ["W", 0.0111, 0.3419, 0.0663], ["Se", 0.6775, 0.0065, 0.0041], ["Se", 0.6777, 0.0074, 0.1315], ["O", 0.5831, 0.4356, 0.8074], ["Mg", 0.3456, 0.2501, 0.6926], ["Mg", 0.8206, 0.8421, 0.2383], ["Mg", 0.9096, 0.648, 0.7459], ["Mg", 0.9379, 0.775, 0.5071], ["Mg", 0.5172, 0.804, 0.7429], ["O", 0.1873, 0.578, 0.804], ["Mg", 0.7447, 0.1402, 0.3411], ["O", 0.0379, 0.1368, 0.6063], ["Mg", 0.0471, 0.321, 0.3696], ["O", 0.2457, 0.9355, 0.2894], ["O", 0.0395, 0.6347, 0.3322], ["Sc", 0.9031, 0.3071, 0.4745], ["Mg", 0.5565, 0.8298, 0.8425], ["Sc", 0.1517, 0.9895, 0.7517], ["Sc", 0.5719, 0.0029, 0.5348], ["O", 0.0388, 0.4888, 0.411], ["Mg", 0.987, 0.7396, 0.3867], ["O", 0.0106, 0.0057, 0.8014], ["O", 0.1339, 0.1409, 0.7053], ["O", 0.2418, 0.0781, 0.4821], ["Sc", 0.0923, 0.621, 0.4825], ["O", 0.8143, 0.2504, 0.4051], ["O", 0.4825, 0.7467, 0.6087], ["Mg", 0.5374, 0.256, 0.3578], ["Mg", 0.1424, 0.5421, 0.6681], ["Mg", 0.2804, 0.4993, 0.7551], ["O", 0.9534, 0.1854, 0.5136], ["O", 0.595, 0.3165, 0.4382], ["O", 0.5321, 0.2578, 0.6796], ["Sc", 0.2059, 0.6372, 0.3657], ["Mg", 0.8001, 0.2239, 0.6235], ["O", 0.34, 0.6663, 0.706], ["O", 0.6118, 0.8575, 0.5063], ["Sc", 0.4367, 0.5856, 0.6583], ["O", 0.4295, 0.4365, 0.4271], ["O", 0.3402, 0.1504, 0.7629], ["Sc", 0.4324, 0.8041, 0.4479], ["O", 0.8487, 0.1352, 0.6818], ["O", 0.6365, 0.8072, 0.2438], ["Mg", 0.4543, 0.5947, 0.3824], ["Mg", 0.9337, 0.9916, 0.3582], ["Mg", 0.3897, 0.3237, 0.7963], ["O", 0.5481, 0.9517, 0.6919], ["O", 0.0676, 0.7783, 0.4527], ["O", 0.6972, 0.9457, 0.7839], ["Mg", 0.4527, 0.0591, 0.737], ["O", 0.2045, 0.7014, 0.619], ["Sc", 0.2084, 0.7397, 0.7636], ["Sc", 0.6059, 0.699, 0.5509], ["O", 0.0334, 0.6915, 0.5446], ["O", 0.7964, 0.7164, 0.7941], ["O", 0.6397, 0.1741, 0.7702], ["Mg", 0.6753, 0.3332, 0.5164], ["O", 0.727, 0.6836, 0.4891], ["Sc", 0.8698, 0.0211, 0.5629], ["O", 0.4816, 0.6562, 0.7978], ["O", 0.3253, 0.2166, 0.6166], ["Mg", 0.9528, 0.156, 0.2823], ["Mg", 0.8302, 0.8901, 0.7607], ["O", 0.623, 0.0048, 0.8777], ["O", 0.5733, 0.7954, 0.4003], ["O", 0.2298, 0.2839, 0.5259], ["O", 0.719, 0.5378, 0.7128], ["O", 0.6974, 0.389, 0.3194], ["Mg", 0.2225, 0.835, 0.566], ["O", 0.4653, 0.9932, 0.4671], ["Sc", 0.0446, 0.2471, 0.6755], ["O", 0.9608, 0.8451, 0.6991], ["Sc", 0.9316, 0.5164, 0.5825], ["Mg", 0.6736, 0.359, 0.7593], ["O", 0.9212, 0.3, 0.3128], ["O", 0.1415, 0.932, 0.6061], ["O", 0.1003, 0.3978, 0.7227], ["Sc", 0.8769, 0.4402, 0.3559], ["O", 0.9925, 0.9663, 0.5259], ["O", 0.7153, 0.048, 0.5904], ["O", 0.1335, 0.4776, 0.5179], ["O", 0.8628, 0.711, 0.264], ["Sc", 0.6662, 0.4498, 0.6443], ["O", 0.5637, 0.5392, 0.6136], ["O", 0.3456, 0.187, 0.3667], ["O", 0.2528, 0.3665, 0.818], ["O", 0.0914, 0.1733, 0.3331], ["O", 0.558, 0.0925, 0.3565], ["Mg", 0.653, 0.8971, 0.6424], ["Mg", 0.7196, 0.838, 0.4491], ["O", 0.4135, 0.4444, 0.7216], ["Sc", 0.0563, 0.1131, 0.4679], ["O", 0.4027, 0.7673, 0.3129], ["O", 0.7047, 0.1815, 0.5019], ["Mg", 0.0677, 0.2056, 0.8049], ["Mg", 0.6511, 0.5187, 0.4364], ["O", 0.4153, 0.8821, 0.791], ["Mg", 0.3947, 0.3917, 0.5714], ["O", 0.9883, 0.38, 0.6186], ["Mg", 0.3007, 0.6282, 0.5657], ["Mg", 0.9649, 0.8313, 0.8368], ["O", 0.9653, 0.0303, 0.2348], ["O", 0.8048, 0.587, 0.3865], ["O", 0.4231, 0.9893, 0.5873], ["Mg", 0.1009, 0.3282, 0.5667], ["O", 0.7717, 0.8391, 0.6024], ["O", 0.2663, 0.9084, 0.7069], ["Mg", 0.3139, 0.5544, 0.8487], ["O", 0.0943, 0.8134, 0.7933], ["Mg", 0.7091, 0.0787, 0.7305], ["O", 0.8758, 0.4541, 0.5069], ["Sc", 0.1879, 0.0952, 0.5586], ["Mg", 0.7392, 0.1297, 0.826], ["O", 0.5884, 0.6244, 0.3299], ["O", 0.4203, 0.56, 0.5287], ["Mg", 0.6168, 0.149, 0.4324], ["Sc", 0.4799, 0.1826, 0.6047], ["O", 0.2531, 0.4676, 0.3404], ["O", 0.8519, 0.6054, 0.6242], ["O", 0.0578, 0.6323, 0.7111], ["O", 0.4218, 0.7051, 0.8929], ["Mg", 0.3858, 0.9357, 0.3317], ["Mg", 0.6127, 0.8159, 0.3216], ["Mg", 0.7651, 0.5507, 0.8385], ["O", 0.4962, 0.2978, 0.5392], ["Mg", 0.9968, 0.4309, 0.7838], ["Mg", 0.4085, 0.2571, 0.4659], ["Sc", 0.6022, 0.5928, 0.7601], ["O", 0.2957, 0.8232, 0.3954], ["Mg", 0.056, 0.7895, 0.2873], ["O", 0.3127, 0.6071, 0.4253], ["Mg", 0.7869, 0.7264, 0.6575], ["Sc", 0.2768, 0.4499, 0.474], ["Mg", 0.1946, 0.0531, 0.3254], ["O", 0.7902, 0.0024, 0.3197], ["O", 0.0224, 0.8912, 0.3446], ["O", 0.9258, 0.2464, 0.8115], ["Sc", 0.7267, 0.5792, 0.3139], ["O", 0.8538, 0.4835, 0.7921], ["Mg", 0.0477, 0.9992, 0.6504], ["Mg", 0.0972, 0.7807, 0.6598], ["Mg", 0.264, 0.9303, 0.4507], ["O", 0.6443, 0.7489, 0.7021], ["O", 0.7113, 0.3267, 0.5983], ["O", 0.8781, 0.6894, 0.8886], ["O", 0.1376, 0.2911, 0.4276], ["Mg", 0.3799, 0.8397, 0.6527], ["O", 0.2869, 0.757, 0.5098], ["O", 0.2638, 0.4617, 0.6202], ["O", 0.8975, 0.981, 0.4298], ["Mg", 0.2695, 0.3021, 0.3737], ["H", 0.0399, 0.054, 0.2119], ["H", 0.2603, 0.4628, 0.3036], ["H", 0.6236, 0.8687, 0.2225], ["H", 0.3907, 0.7425, 0.2769], ["H", 0.422, 0.9273, 0.8232], ["H", 0.62, 0.0158, 0.9142], ["H", 0.9165, 0.6783, 0.9198], ["H", 0.3967, 0.7357, 0.923]]}, "structure_after_r2scan": {"lattice_angstrom": [[11.424, 0.0, 0.0], [-5.712, 9.894, 0.0], [0.0, 0.0, 25.931]], "sites_fractional": [["W", 0.1841, 0.6871, 0.0709], ["Se", 0.8482, 0.3535, 0.0059], ["Se", 0.8507, 0.3539, 0.1353], ["W", 0.3501, 0.02, 0.0712], ["Se", 0.017, 0.6868, 0.0072], ["Se", 0.0169, 0.6868, 0.1355], ["W", 0.1832, 0.1871, 0.0701], ["Se", 0.8496, 0.8531, 0.0064], ["Se", 0.8483, 0.8521, 0.1346], ["W", 0.35, 0.52, 0.07], ["Se", 0.0161, 0.1868, 0.0056], ["Se", 0.0173, 0.1904, 0.1338], ["W", 0.5165, 0.8521, 0.0713], ["Se", 0.1839, 0.5214, 0.0056], ["Se", 0.1834, 0.5196, 0.1347], ["W", 0.5166, 0.3532, 0.0708], ["Se", 0.1832, 0.0194, 0.0064], ["Se", 0.1833, 0.021, 0.1352], ["W", 0.6824, 0.6854, 0.0709], ["Se", 0.3505, 0.3533, 0.0058], ["Se", 0.3494, 0.3534, 0.1348], ["W", 0.8506, 0.0205, 0.0708], ["Se", 0.5182, 0.687, 0.0064], ["Se", 0.5148, 0.6839, 0.1353], ["W", 0.6832, 0.1874, 0.0711], ["Se", 0.351, 0.8539, 0.0068], ["Se", 0.3502, 0.8532, 0.1358], ["W", 0.8493, 0.5198, 0.0711], ["Se", 0.5164, 0.1862, 0.0065], ["Se", 0.5165, 0.1869, 0.1356], ["W", 0.0165, 0.8535, 0.071], ["Se", 0.683, 0.5196, 0.0063], ["Se", 0.6827, 0.5193, 0.1357], ["W", 0.0164, 0.3549, 0.0696], ["Se", 0.6831, 0.0198, 0.0074], ["Se", 0.684, 0.0205, 0.1354], ["O", 0.582, 0.433, 0.8089], ["Mg", 0.3401, 0.2485, 0.6907], ["Mg", 0.8198, 0.8634, 0.2518], ["Mg", 0.9095, 0.6452, 0.7457], ["Mg", 0.9372, 0.7718, 0.5073], ["Mg", 0.5158, 0.8008, 0.7433], ["O", 0.1851, 0.5726, 0.804], ["Mg", 0.7488, 0.1334, 0.3382], ["O", 0.0359, 0.133, 0.6052], ["Mg", 0.0467, 0.321, 0.3697], ["O", 0.2447, 0.9343, 0.2858], ["O", 0.0359, 0.6309, 0.3303], ["Sc", 0.9002, 0.3008, 0.4734], ["Mg", 0.54, 0.823, 0.8439], ["Sc", 0.1509, 0.987, 0.7508], ["Sc", 0.5688, 0.9978, 0.5334], ["O", 0.0369, 0.4863, 0.4092], ["Mg", 0.9846, 0.7358, 0.3864], ["O", 0.0098, 0.0032, 0.8012], ["O", 0.1297, 0.134, 0.7033], ["O", 0.2397, 0.076, 0.48], ["Sc", 0.0886, 0.6156, 0.4821], ["O", 0.8165, 0.2436, 0.4023], ["O", 0.4824, 0.7435, 0.6082], ["Mg", 0.5409, 0.253, 0.355], ["Mg", 0.1407, 0.5387, 0.6682], ["Mg", 0.278, 0.4952, 0.7546], ["O", 0.9524, 0.1824, 0.5128], ["O", 0.5974, 0.313, 0.4349], ["O", 0.5258, 0.2471, 0.6776], ["Sc", 0.2043, 0.6337, 0.3642], ["Mg", 0.7961, 0.2186, 0.6221], ["O", 0.3392, 0.6628, 0.7059], ["O", 0.6073, 0.852, 0.5048], ["Sc", 0.4345, 0.5814, 0.658], ["O", 0.4288, 0.4328, 0.426], ["O", 0.3388, 0.1503, 0.7605], ["Sc", 0.4301, 0.8008, 0.4467], ["O", 0.8446, 0.1294, 0.6806], ["O", 0.6291, 0.8091, 0.2423], ["Mg", 0.4517, 0.5896, 0.3817], ["Mg", 0.939, 0.9922, 0.3584], ["Mg", 0.3885, 0.3205, 0.7961], ["O", 0.5466, 0.9495, 0.6912], ["O", 0.0653, 0.7734, 0.4522], ["O", 0.6943, 0.9437, 0.7842], ["Mg", 0.457, 0.0765, 0.7264], ["O", 0.2042, 0.6983, 0.6188], ["Sc", 0.2094, 0.737, 0.7643], ["Sc", 0.6043, 0.696, 0.5508], ["O", 0.031, 0.686, 0.5446], ["O", 0.7959, 0.714, 0.7946], ["O", 0.6339, 0.1692, 0.7698], ["Mg", 0.675, 0.3291, 0.5145], ["O", 0.7265, 0.6815, 0.4885], ["Sc", 0.8686, 0.0182, 0.5616], ["O", 0.4789, 0.6502, 0.7984], ["O", 0.3251, 0.216, 0.6145], ["Mg", 0.9669, 0.1624, 0.2803], ["Mg", 0.8266, 0.8876, 0.7624], ["O", 0.6225, 0.0004, 0.8792], ["O", 0.5719, 0.7919, 0.3984], ["O", 0.2258, 0.2798, 0.5248], ["O", 0.7157, 0.5303, 0.7136], ["O", 0.6996, 0.3886, 0.3163], ["Mg", 0.2212, 0.831, 0.5656], ["O", 0.4644, 0.9902, 0.4643], ["Sc", 0.0416, 0.2425, 0.6745], ["O", 0.9612, 0.8386, 0.6987], ["Sc", 0.9274, 0.5108, 0.582], ["Mg", 0.675, 0.3581, 0.7623], ["O", 0.9238, 0.2962, 0.3106], ["O", 0.1407, 0.9293, 0.6055], ["O", 0.0979, 0.3924, 0.7223], ["Sc", 0.8761, 0.4376, 0.3535], ["O", 0.9914, 0.9633, 0.5248], ["O", 0.7128, 0.0437, 0.5885], ["O", 0.1326, 0.4746, 0.517], ["O", 0.86, 0.7205, 0.2658], ["Sc", 0.6633, 0.4449, 0.6446], ["O", 0.5618, 0.535, 0.6134], ["O", 0.35, 0.1865, 0.3639], ["O", 0.2504, 0.3608, 0.8182], ["O", 0.0962, 0.1713, 0.3321], ["O", 0.5616, 0.0878, 0.3527], ["Mg", 0.6528, 0.8958, 0.6419], ["Mg", 0.718, 0.8347, 0.4481], ["O", 0.4122, 0.4417, 0.7211], ["Sc", 0.0567, 0.1112, 0.4674], ["O", 0.3963, 0.7617, 0.3108], ["O", 0.7034, 0.1771, 0.4999], ["Mg", 0.0651, 0.2019, 0.8066], ["Mg", 0.6499, 0.5155, 0.4356], ["O", 0.4117, 0.8573, 0.797], ["Mg", 0.3926, 0.3888, 0.5701], ["O", 0.9845, 0.3751, 0.6177], ["Mg", 0.2989, 0.6244, 0.5652], ["Mg", 0.9659, 0.8293, 0.8364], ["O", 0.9742, 0.0369, 0.2317], ["O", 0.801, 0.586, 0.3846], ["O", 0.4216, 0.988, 0.5848], ["Mg", 0.0986, 0.3252, 0.5662], ["O", 0.7716, 0.8363, 0.6023], ["O", 0.2692, 0.9065, 0.7072], ["Mg", 0.3116, 0.5479, 0.8482], ["O", 0.0955, 0.8124, 0.7932], ["Mg", 0.7059, 0.0749, 0.7302], ["O", 0.8752, 0.4497, 0.5057], ["Sc", 0.1863, 0.0927, 0.5579], ["Mg", 0.7365, 0.1223, 0.826], ["O", 0.5824, 0.6197, 0.3273], ["O", 0.4192, 0.5566, 0.5278], ["Mg", 0.6182, 0.1441, 0.4298], ["Sc", 0.479, 0.1807, 0.6016], ["O", 0.2515, 0.4645, 0.3394], ["O", 0.8471, 0.5982, 0.6243], ["O", 0.0582, 0.6299, 0.7114], ["O", 0.4142, 0.6914, 0.8965], ["Mg", 0.3835, 0.9326, 0.3293], ["Mg", 0.6013, 0.8071, 0.3206], ["Mg", 0.766, 0.5514, 0.8393], ["O", 0.4951, 0.295, 0.5361], ["Mg", 0.9956, 0.427, 0.7846], ["Mg", 0.4102, 0.2524, 0.4635], ["Sc", 0.6004, 0.5899, 0.7607], ["O", 0.2933, 0.8199, 0.3933], ["Mg", 0.0539, 0.7883, 0.287], ["O", 0.3103, 0.6038, 0.4241], ["Mg", 0.7844, 0.7215, 0.6576], ["Sc", 0.2748, 0.4465, 0.4736], ["Mg", 0.1979, 0.053, 0.3238], ["O", 0.7976, 0.9929, 0.3137], ["O", 0.0277, 0.8916, 0.3453], ["O", 0.9233, 0.2429, 0.8129], ["Sc", 0.7243, 0.5782, 0.3125], ["O", 0.8548, 0.4824, 0.7935], ["Mg", 0.0407, 0.9914, 0.6492], ["Mg", 0.0986, 0.7787, 0.6603], ["Mg", 0.2613, 0.9261, 0.4496], ["O", 0.6425, 0.7441, 0.7026], ["O", 0.7069, 0.322, 0.597], ["O", 0.8813, 0.6896, 0.8897], ["O", 0.1376, 0.2879, 0.4265], ["Mg", 0.378, 0.8326, 0.6534], ["O", 0.286, 0.754, 0.5087], ["O", 0.2613, 0.4581, 0.6197], ["O", 0.8944, 0.9818, 0.4288], ["Mg", 0.2716, 0.3001, 0.3728], ["H", 0.0532, 0.0474, 0.2145], ["H", 0.2607, 0.4607, 0.3026], ["H", 0.619, 0.8782, 0.2251], ["H", 0.3849, 0.7362, 0.2749], ["H", 0.441, 0.948, 0.8088], ["H", 0.6027, 0.0146, 0.9136], ["H", 0.9289, 0.6763, 0.9175], ["H", 0.3755, 0.7246, 0.9213]]}, "definitions": "The barrier for holes is the channel's valence edge less the insulator's, and that for electrons is the insulator's conduction edge less the channel's. By our own rule, the glass's valence edge passes over one filled level for every 20 anions, which in oxides usually puts it 0.2 to 0.7 eV under the highest, and with nitrogen can put it further. Its conduction edge passes over up to as many empty levels that are spread over fewer than ten atoms.", "run_times": ["r²SCAN and HSE06 on the channel in our DFT code, 2 runs (3 to 12 atoms): 24 to 45 s each on 16 vCPUs (AMD EPYC, Intel Xeon).", "melt, quench and vibrations of the glass with PET-MAD, 6 runs (129 atoms): 1,053 to 1,224 s each on 4 vCPUs (Intel Xeon).", "r²SCAN relaxation of the glass in our DFT code, 6 runs (129 atoms): 95 to 346 s each on 16 vCPUs (AMD EPYC, Intel Xeon).", "levels of the glass in our DFT code, once with HSE06 and twice with dielectric-dependent PBE0, 6 runs (129 atoms): 349 to 527 s each on 16 vCPUs (AMD EPYC).", "melt and quench of the film with PET-MAD, 16 runs (156 atoms): 1,357 to 3,594 s each on 4 vCPUs (AMD EPYC, Intel Xeon).", "relaxation of the sheet on the film with PET-MAD and D3, 16 runs (192 atoms): 542 to 952 s each on 4 vCPUs (AMD EPYC).", "r²SCAN+rVV10 relaxation of the stack in our DFT code, 16 runs (192 atoms): 79 to 324 s each on 16 vCPUs (AMD EPYC, Intel Xeon)."]}